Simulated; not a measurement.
{"formula": "Na(O2)2", "space_group": "P4/mbm", "property": "effective masses", "method": {"name": "r²SCAN without spin–orbit coupling or phonons, as the bare bands' conductivity masses, averaged over each edge's carriers at 300 K", "program": "The DFT code and BoltzTraP2 26.3.1"}, "notes": ["A carrier's mass is the harmonic mean over directions.", "The distance to the next band is the least at one k-point, among the states within 0.1 eV of the edge.", "The masses are averaged over magnetic domains.", "The moments are held in their order, which a real crystal may have lost at 300 K. Another order, even of nearly the same energy, can halve or double a heavy mass.", "Values are capped at 50 mₑ. A heavier mass is only rough, and the interpolation's noise can make it far too light.", "The remaining notes are on the crystal's structure and ground state.", "Where the moments lie on non-metals, the gap in r²SCAN can be far narrower than a hybrid functional's.", "r²SCAN can choose the wrong magnetic order, or give one to a crystal that really has none."], "caution": "Some of these results are doubtful; see the notes after them.", "structure": {"cell": {"a": 5.586, "c": 4.098}, "sites": [["Na", "2a", 0, 0, 0], ["O", "8k", 0.2139, 0.7139, 0.3467]], "relaxed_in": "r²SCAN", "starting_structure": "a calculated one from the Alexandria database"}, "values": {"electron_mass_mₑ": 9.3, "electron_masses_by_direction_mₑ": {"in the ab plane": 6.4, "along c": "over 50"}, "electron_density_of_states_mass_mₑ": 16, "effective_density_of_conduction_states_at_300_K_per_cm3": 1.5e+21, "distance_to_the_next_conduction_band_of_its_spin_eV": 0.0, "hole_mass_mₑ": 8.7, "hole_masses_by_direction_mₑ": {"in the ab plane": 6.4, "along c": 29}, "hole_density_of_states_mass_mₑ": 15, "effective_density_of_valence_states_at_300_K_per_cm3": 1.4e+21, "distance_to_the_next_valence_band_of_its_spin_eV": 0.0}, "ground_state": {"method": "r²SCAN", "program": "dft", "energy_above_hull_meV_per_atom": 0, "magnetic_order": "antiferromagnetic"}, "notes_on_the_results": {"notes": ["Electrons: 6.43 mₑ in the ab plane and 94 along c, with a harmonic mean of 9.33. Their density-of-states mass, with all bands and valleys, is 15.6 mₑ. At the edge's own wavevector, the next band of its spin lies 0.06 eV higher. Among the states within 0.1 eV of the edge, that vertical distance falls to zero.", "The gap of these bands, 0.69 eV, is well under HSE06's, 1.39, so their edges may be other states than the real ones, or have other shapes.", "The magnetic cell is twice as large as the crystal's primitive cell. That folds the bands, so the next band can be the same one, brought from another wavevector.", "The remaining notes are on the crystal's structure and ground state.", "In its magnetic order, a distortion strains the crystal by up to 1.8% and shifts atoms by up to 0.09 Å, which is averaged out in the structure that is given."], "on_the_method": {"known_error": "We have no test on magnets or on bands as narrow as its electrons' and holes', whose masses depend strongly on the functional, and whose real carriers often hop as small polarons."}}, "run_times": {"this_property": ["r²SCAN single point with band energies, 5 runs (20 atoms, 384 k-points, spin-polarised): from 18 s (bands at 2 k-points) to 64 s (bands at 320 k-points) on 16 vCPUs (AMD EPYC), summing to 2.8 min.", "BoltzTraP2, band interpolation and Boltzmann transport (20 atoms, 12 bands, 314 irreducible k-points): 7 s on 4 vCPUs (AMD EPYC).", "Together these used 45 vCPU-minutes."]}}